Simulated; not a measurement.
{"formula": "Pd3CrS4", "space_group": "P-43m", "property": "band gap", "method": {"name": "HSE06, without phonons or spin–orbit coupling", "program": "dft", "known_error": "In our tests HSE06 closed several narrow gaps, of up to 0.3 eV, and an optical one of 0.75 eV. A zero can also be false where the real crystal has a lower symmetry."}, "notes": ["The calculation keeps the crystal's symmetry, so it could miss a gap that needs orbitals or charges to order, or atoms to pair."], "structure": {"cell": {"a": 5.598}, "sites": [["Pd", "3c", 0, 0.5, 0.5], ["Cr", "1b", 0.5, 0.5, 0.5], ["S", "4e", 0.2751, 0.2751, 0.2751]], "relaxed_in": "r²SCAN", "starting_structure": "a calculated one from the Alexandria database"}, "values": {"band_gap_eV": 0.0}, "ground_state": {"method": "r²SCAN", "program": "dft", "energy_above_hull_meV_per_atom": 226, "band_gap_eV": 0.0, "magnetic_order": "none"}, "run_times": {"this_property": ["HSE06 single point with band energies (8 atoms, 5×5×5 k-mesh, bands at 4 k-points): 22 s on 16 vCPUs (AMD EPYC).", "HSE06 single point (8 atoms, 5×5×5 k-mesh): 14 s on 16 vCPUs (Intel Xeon).", "Together these used 9.6 vCPU-minutes."]}}